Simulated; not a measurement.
{"formula": "Ni6AlB3", "space_group": "Cmc2_1", "property": "electric field gradients and quadrupole couplings", "method": {"name": "r²SCAN", "program": "our DFT code", "known_error": "In our tests on 74 crystals, 83 quadrupole couplings of various elements lay typically 10% from the measured ones, and within 25% four times in five, though small ones can be far off."}, "notes": ["The gradients are for atoms at rest. Vzz is the tensor's principal value of largest size. A coupling is the size of eQVzz/h, for the isotope's tabulated quadrupole moment Q (Stone, IAEA, INDC(NDS)-0833, 2021). A site's number counts its element's sites in the structure's order.", "The gradient at Ni1, Ni2, Ni3 and Ni4 is less sure than the known error says. In our repeats of gradients over 0.3 × 10²¹ V/m² that passed our other checks, our DFT code's and VASP's sizes differed by over a quarter at 17 of 48 sites of Ni and 12 of 44 of Ir, against 4% of all others."], "caution": "Some of these results are doubtful; see the notes after them.", "structure": {"cell": {"a": 7.816, "b": 9.356, "c": 5.213}, "sites": [["Ni", "4a", 0, 0.0182, 0], ["Ni", "4a", 0, 0.2293, 0.3151], ["Ni", "8b", 0.1671, 0.4602, 0.425], ["Ni", "8b", 0.2371, 0.2959, 0.058], ["Al", "4a", 0, 0.3047, 0.7505], ["B", "4a", 0, 0.4125, 0.1318], ["B", "8b", 0.1894, 0.1023, 0.233]], "relaxed_in": "r²SCAN", "starting_structure": "a calculated one from the Alexandria database"}, "values": {"sites": {"Ni1": {"Vzz_1e21_V_per_m2": 2.31, "asymmetry": 0.99, "isotope": "61Ni", "quadrupole_coupling_size_MHz": 9.03, "highest_NQR_line_MHz": 5.21}, "Ni2": {"Vzz_1e21_V_per_m2": -4.16, "asymmetry": 0.67, "isotope": "61Ni", "quadrupole_coupling_size_MHz": 16.3, "highest_NQR_line_MHz": 8.73}, "Ni3": {"Vzz_1e21_V_per_m2": -2.19, "asymmetry": 0.82, "isotope": "61Ni", "quadrupole_coupling_size_MHz": 8.59, "highest_NQR_line_MHz": 4.75}, "Ni4": {"Vzz_1e21_V_per_m2": 3.13, "asymmetry": 0.78, "isotope": "61Ni", "quadrupole_coupling_size_MHz": 12.3, "highest_NQR_line_MHz": 6.72}, "Al": {"Vzz_1e21_V_per_m2": 3.03, "asymmetry": 0.53, "Vzz_axis": "at 79° to its shortest bond (to B)", "isotope": "27Al", "quadrupole_coupling_size_MHz": 10.8, "highest_NQR_line_MHz": 3.08}, "B1": {"Vzz_1e21_V_per_m2": 0.64, "asymmetry": 0.04, "isotope": "11B", "quadrupole_coupling_size_MHz": 0.625, "highest_NQR_line_MHz": 0.313}, "B2": {"Vzz_1e21_V_per_m2": 0.55, "asymmetry": 0.36, "isotope": "11B", "quadrupole_coupling_size_MHz": 0.537, "highest_NQR_line_MHz": 0.274}}}, "ground_state": {"method": "r²SCAN", "program": "our DFT code", "energy_above_hull_meV_per_atom": 81, "magnetic_order": "none"}, "notes_on_the_results": {"notes": ["By Löwdin's projections, Al's p orbital along the axis of Vzz holds 0.71 electrons, and the two across it 0.78 each on average. These counts move charge from anions to cations, so they compare only between sites with like neighbours, and to about 0.03 electron. In our tests an imbalance of under 0.2 electron followed the gradient poorly.", "At Ni1, Ni2, Ni3, Ni4, B1 and B2, a coarser mesh of k-points may change the gradient by up to a quarter, or by 0.04 × 10²¹ V/m² where it is small.", "Where the asymmetry is near 1, Vzz's sign and axis say little."]}, "run_times": {"this_property": ["Our DFT code, r²SCAN single point with electric field gradients, 2 runs (20 atoms): 55 s (448 k-points) and 79 s (972 k-points) on 16 vCPUs (Intel Xeon).", "Our DFT code, r²SCAN single point (20 atoms, 448 k-points): 63 s on 16 vCPUs (Intel Xeon).", "Together these used 53 vCPU-minutes."]}}